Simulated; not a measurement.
{"formula": "AgV(SO4)2", "space_group": "R-3", "property": "band gap", "method": {"name": "HSE06, without phonons or spin–orbit coupling", "program": "dft", "known_error": "In our tests on seven magnetic oxides of Ti or V, HSE06's gap was 0.9 to 2.2 eV wider than the measured one."}, "notes": ["The least direct gap is taken within one spin.", "Excitations within a partly filled d shell can absorb light far below this gap.", "Coordinates of k are in the reciprocal axes of the conventional cell.", "The remaining notes are on the crystal's structure and ground state.", "r²SCAN+U can choose the wrong magnetic order, or give one to a crystal that really has none."], "caution": "The crystal's structure or ground state is in some doubt; see the notes after the results.", "structure": {"cell": {"a": 4.747, "c": 21.765}, "sites": [["Ag", "3a", 0, 0, 0], ["V", "3b", 0, 0, 0.5], ["S", "6c", 0, 0, 0.2451], ["O", "6c", 0, 0, 0.3118], ["O", "18f", 0.0215, 0.305, 0.2216]], "relaxed_in": "r²SCAN+U (U = 1 eV on V)", "starting_structure": "a calculated one from the Alexandria database"}, "values": {"band_gap_eV": 3.35, "gap_type": "indirect", "valence_top_at": "zone-boundary point k = (0, 0.5, 1)", "conduction_bottom_at": "Γ", "least_direct_gap_eV": 3.49, "least_direct_gap_at": "zone-boundary point k = (0, 0.5, 1)", "sizes_of_the_largest_moments_within_atomic_spheres_μB": {"V": 1.58}}, "ground_state": {"method": "r²SCAN+U", "program": "dft", "energy_above_hull_meV_per_atom": 7, "band_gap_eV": 1.68, "magnetic_order": "ferromagnetic", "kind_of_order_is_decided_in_this_method": false}, "notes_on_the_results": {"notes": ["Both edges belong to the majority spin.", "The remaining notes are on the crystal's structure and ground state.", "The crystal lies 7 meV per atom above another structure of this formula, one from the Materials Project in space group C2/m.", "The magnetic order is undecided, since the lowest states are too close to rank with confidence."]}, "run_times": {"this_property": ["HSE06 single point with band energies (12 atoms, 49 k-points, bands at 3 k-points, spin-polarised): 26 s on 16 vCPUs (AMD EPYC)."]}}